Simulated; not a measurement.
{"material": "amorphous SiO₂/largely crystalline HfO₂ with an oxide layer of Sr, at 3.6×10¹⁴ cations/cm²", "family": "thinner and thicker dipole layers between amorphous silica and largely crystalline hafnia", "design": {"dopant": "Sr", "codopant": null, "share": 50, "cations": 4}, "added_cations_1e14_per_cm2": {"Sr": 3.63}, "method": "Learned potentials made this structure. NEP89 quenched the two films, and PET-MAD relaxed them, and then, with every mass set to 25 u, melted the middle of the stack at 5000 K, held it at 3200 K for 4.5 ps, cooled it to 1400 K in 9 ps and then to 100 K, and relaxed it. r²SCAN at 500 eV (PAW, Γ point, dipole correction) then relaxed it for up to 12 steps, towards 0.12 eV/Å. Atoms tagged 0 stayed where the potentials put them, and those tagged 2 moved as one body. The undoped stacks' and crystalline oxides' values were calculated beforehand in the DFT code, with the same PAW files. A threshold shift is the vacuum step of a blank, which is the same stack with a layer of HfO₂, less this stack's. The blank's layer has as many cations as this one. What HSE06 adds to the blank is taken from a blank with eight. No cell was tested for whether bonds still join the silica to the hafnia.", "check_against_measurements": "At this dose the method failed its check. With La, Al and Y, mean shifts from the blank were 0.165 V off, where predicting no shift gives 0.166, though the three came out in the measured order. From the stack with no layer, which wasn't the check's zero, they were 0.05 V off. The measured values were interpolated or scaled from other doses, and the other elements and quantities are unchecked at this one. Measured with Sr alone, in other stacks: the most negative of five caps of unknown dose (Kirsch et al., Applied Physics Letters, 2008), whose shifts were 0.25 to 0.6 V in size (Sivasubramani et al., VLSI Symposium 2007).", "limits": "There is no silicon channel, gate metal or fixed charge, and the layer was put at the interface by hand. The potentials have no explicit long-range electrostatics. PET-MAD's energies favour large dipoles more than r²SCAN's do, so it probably exaggerates differences between layers. The slab's free faces can set its gap. The melt's height is fixed by an assumed volume for each oxide, which the added thickness mostly repeats.", "note": "This is one small glass. Its step scatters from glass to glass by 0.6 to 1.2 V, depending on the layer, so only the mean of many is a prediction. A state's shares are as the DFT code divides it among the atoms, and another division would give other shares.", "zero_of_the_shifts": "The blank only adds HfO₂ to HfO₂, which should shift nothing, yet its vacuum step lies 0.21 ± 0.05 V from that of the stack with no layer, for an unknown cause. So the zero of these shifts is unsure by about that much, and those from the blank were mostly more negative than the measured ones.", "threshold_shift_of_all_cells_V": {"mean": -0.639, "standard_error": 0.076, "cells": 128, "mean_from_the_stack_with_no_layer": -0.425}, "r2SCAN": {"vacuum_step_hafnia_less_silica_eV": -1.32, "slab_gap_eV": 4.192, "highest_filled_state_shares": {"O": 0.94, "Si": 0.04, "Hf": 0.0, "Sr": 0.02}, "lowest_empty_state_shares": {"O": 0.4, "Si": 0.0, "Hf": 0.6, "Sr": 0.0}, "threshold_shift_V": -0.412, "largest_force_left_eV_per_angstrom": 0.066, "dopants": {"Sr": {"effective_coordination_number": 4.97, "oxygen_bond_angstrom": 2.535, "share_of_its_oxygens_on_Si": 0.67, "share_of_its_oxygens_on_Hf": 0.6}}, "Si_O_Si_bridges": 42, "oxygens_on_one_Si": 11, "O_O_bonds": 0}, "structure_from_the_learned_potentials": {"cell_angstrom": [10.5, 10.5, 27.0], "elements": "O O O O Si O O Si Si Si O O Si O O O O Si Si O O O O O Si Si O Si O O O O O Si Si Si O Si Si Si Si O O O O O O Si O O O O O O O O O O Si Si Si O O Si O O Si O O O Si O O O O O Hf O O Hf O O O O Hf O O O O O O O Hf O Hf O Hf O O Hf O O Hf Hf Hf Hf O Hf Hf O O Hf O O Hf O O O O O O Hf Hf O Hf O O O O O Hf Hf Hf O O Hf O Hf O O Hf O O O Sr Sr Sr O O O Sr O", "tags": "10110100000110001001000101100101011111111000110110010101111011101001000121111222212212211111221112221112111221121212212121112112121222221221122211111111", "positions_angstrom": [[1.149, 4.17, 11.939], [8.428, 9.501, 7.197], [1.118, 2.692, 9.484], [2.891, 8.631, 11.893], [6.46, 1.243, 5.72], [9.33, 5.667, 12.223], [7.334, 5.438, 5.437], [0.918, 10.482, 6.235], [5.293, 10.36, 7.965], [8.407, 6.592, 5.896], [3.147, 2.494, 5.804], [9.449, 3.266, 10.831], [6.195, 8.307, 10.739], [2.041, 4.934, 5.774], [6.105, 4.55, 7.687], [6.341, 0.931, 7.313], [5.383, 0.163, 9.559], [0.314, 2.493, 8.047], [7.405, 8.448, 7.892], [2.687, 8.947, 9.224], [0.814, 1.424, 6.957], [8.409, 8.034, 5.065], [5.873, 8.886, 7.504], [5.163, 5.198, 9.929], [0.693, 5.272, 6.641], [6.008, 0.231, 12.949], [5.492, 1.379, 11.852], [3.574, 0.929, 5.849], [9.287, 2.164, 8.44], [4.715, 2.698, 9.51], [3.861, 0.274, 7.324], [4.772, 7.977, 10.12], [2.281, 0.068, 5.337], [1.125, 9.223, 9.019], [0.714, 2.957, 11.051], [3.617, 5.747, 14.686], [6.463, 4.356, 12.163], [0.984, 6.506, 9.419], [8.657, 2.019, 9.926], [9.195, 4.986, 10.786], [3.187, 8.029, 10.487], [7.872, 6.982, 7.388], [10.147, 10.115, 5.286], [5.003, 0.852, 5.05], [6.303, 9.368, 12.005], [0.244, 7.951, 9.543], [0.218, 3.897, 7.306], [5.643, 1.623, 10.262], [4.842, 0.253, 14.12], [9.927, 5.966, 5.87], [1.153, 6.205, 7.869], [6.626, 6.92, 11.502], [7.592, 0.254, 5.06], [2.394, 6.578, 10.208], [3.555, 4.084, 7.814], [7.103, 2.237, 9.92], [0.717, 1.582, 11.896], [7.8, 5.169, 10.045], [10.442, 0.223, 11.391], [6.264, 4.364, 6.055], [6.424, 5.35, 10.963], [0.664, 10.425, 9.963], [10.429, 5.386, 9.864], [4.898, 4.13, 8.728], [8.974, 0.728, 10.817], [6.743, 2.852, 5.606], [3.355, 4.049, 6.188], [10.295, 9.7, 12.59], [0.94, 9.397, 7.439], [4.732, 4.597, 5.5], [8.635, 9.6, 5.588], [7.333, 8.532, 9.554], [4.631, 9.323, 20.134], [8.414, 2.604, 16.135], [0.775, 7.613, 17.956], [5.655, 9.694, 16.784], [9.676, 4.217, 16.481], [7.4, 0.576, 21.894], [2.102, 9.321, 19.928], [0.86, 2.323, 21.516], [7.399, 7.579, 21.906], [8.378, 5.783, 16.265], [7.399, 4.072, 21.9], [4.956, 4.077, 21.942], [4.357, 0.59, 16.063], [4.956, 7.571, 21.945], [4.635, 2.325, 20.129], [10.228, 7.125, 14.268], [8.121, 0.572, 18.186], [0.745, 3.86, 17.761], [3.261, 4.072, 18.314], [3.146, 9.391, 16.174], [6.105, 2.324, 21.523], [9.878, 9.322, 20.137], [4.543, 3.991, 16.72], [5.496, 5.885, 16.616], [7.304, 2.43, 17.79], [4.958, 0.576, 21.945], [7.351, 5.832, 19.945], [6.103, 9.323, 21.526], [4.218, 7.257, 14.78], [3.285, 7.492, 18.184], [0.413, 5.304, 13.562], [0.854, 5.824, 21.519], [1.969, 2.217, 17.86], [1.72, 9.447, 17.658], [0.516, 9.176, 15.975], [3.516, 7.573, 20.414], [6.099, 5.824, 21.526], [0.722, 0.728, 17.574], [10.206, 3.81, 14.575], [8.764, 7.575, 20.427], [3.145, 2.31, 16.213], [7.349, 9.325, 19.941], [7.093, 5.85, 17.852], [4.634, 5.825, 20.126], [10.212, 4.077, 21.947], [8.541, 4.08, 18.302], [2.153, 7.576, 21.892], [5.719, 2.142, 16.444], [9.88, 5.827, 20.133], [1.804, 5.797, 17.809], [7.4, 9.196, 17.759], [3.304, 0.562, 18.231], [3.52, 4.074, 20.411], [6.113, 7.653, 18.147], [3.032, 5.494, 16.239], [2.106, 2.326, 19.928], [8.625, 7.556, 18.243], [2.153, 4.07, 21.885], [4.628, 7.803, 16.738], [3.521, 0.574, 20.411], [8.767, 4.076, 20.426], [10.213, 0.575, 21.945], [9.882, 2.327, 20.133], [0.858, 9.321, 21.518], [0.479, 5.808, 16.261], [8.77, 0.575, 20.423], [2.153, 0.571, 21.882], [6.046, 4.029, 18.106], [9.863, 7.551, 16.353], [2.103, 5.83, 19.932], [10.21, 7.572, 21.95], [7.355, 2.329, 19.939], [6.7, 3.123, 14.027], [1.983, 8.544, 13.963], [8.529, 8.031, 12.929], [2.332, 5.865, 13.729], [8.298, 8.894, 15.97], [7.382, 0.683, 13.639], [9.411, 0.491, 15.218], [4.577, 4.429, 14.63]]}, "structure_after_r2SCAN": {"cell_angstrom": [10.5, 10.5, 27.0], "elements": "O O O O Si O O Si Si Si O O Si O O O O Si Si O O O O O Si Si O Si O O O O O Si Si Si O Si Si Si Si O O O O O O Si O O O O O O O O O O Si Si Si O O Si O O Si O O O Si O O O O O Hf O O Hf O O O O Hf O O O O O O O Hf O Hf O Hf O O Hf O O Hf Hf Hf Hf O Hf Hf O O Hf O O Hf O O O O O O Hf Hf O Hf O O O O O Hf Hf Hf O O Hf O Hf O O Hf O O O Sr Sr Sr O O O Sr O", "tags": "10110100000110001001000101100101011111111000110110010101111011101001000121111222212212211111221112221112111221121212212121112112121222221221122211111111", "positions_angstrom": [[1.304, 4.016, 11.848], [8.428, 9.501, 7.197], [1.158, 2.591, 9.455], [2.973, 8.644, 11.755], [6.46, 1.243, 5.72], [9.41, 5.429, 12.277], [7.334, 5.438, 5.437], [0.918, 10.482, 6.235], [5.293, 10.36, 7.965], [8.407, 6.592, 5.896], [3.147, 2.494, 5.804], [9.51, 3.149, 10.834], [6.283, 8.197, 10.703], [2.041, 4.934, 5.774], [6.105, 4.55, 7.687], [6.341, 0.931, 7.313], [5.372, 0.146, 9.553], [0.314, 2.493, 8.047], [7.405, 8.448, 7.892], [2.757, 8.82, 9.1], [0.814, 1.424, 6.957], [8.409, 8.034, 5.065], [5.873, 8.886, 7.504], [5.214, 5.176, 9.929], [0.693, 5.272, 6.641], [6.111, 0.092, 12.867], [5.564, 1.29, 11.849], [3.574, 0.929, 5.849], [9.287, 2.164, 8.44], [4.748, 2.694, 9.519], [3.861, 0.274, 7.324], [4.867, 7.882, 10.064], [2.281, 0.068, 5.337], [1.191, 9.145, 8.996], [0.774, 2.804, 11.026], [3.943, 5.372, 14.451], [6.584, 4.226, 12.07], [1.041, 6.441, 9.434], [8.681, 1.938, 9.914], [9.268, 4.866, 10.794], [3.279, 7.958, 10.391], [7.872, 6.982, 7.388], [10.147, 10.115, 5.286], [5.003, 0.852, 5.05], [6.417, 9.25, 11.94], [0.314, 7.89, 9.568], [0.218, 3.897, 7.306], [5.659, 1.594, 10.264], [4.944, -0.11, 13.99], [9.927, 5.966, 5.87], [1.153, 6.205, 7.869], [6.722, 6.812, 11.461], [7.592, 0.254, 5.06], [2.471, 6.504, 10.189], [3.555, 4.084, 7.814], [7.134, 2.171, 9.924], [0.727, 1.449, 11.892], [7.904, 5.09, 9.999], [10.463, 0.089, 11.362], [6.264, 4.364, 6.055], [6.52, 5.256, 10.907], [0.772, 10.327, 9.981], [10.513, 5.312, 9.909], [4.898, 4.13, 8.728], [9.021, 0.612, 10.737], [6.743, 2.852, 5.606], [3.355, 4.049, 6.188], [10.253, 9.575, 12.564], [0.94, 9.397, 7.439], [4.732, 4.597, 5.5], [8.635, 9.6, 5.588], [7.398, 8.493, 9.533], [4.969, 8.883, 19.904], [8.743, 2.183, 15.946], [1.105, 7.153, 17.729], [5.97, 9.247, 16.548], [9.982, 3.803, 16.272], [7.738, 0.137, 21.664], [2.44, 8.881, 19.698], [1.198, 1.884, 21.286], [7.738, 7.139, 21.675], [8.704, 5.367, 16.034], [7.738, 3.632, 21.67], [5.295, 3.637, 21.712], [4.637, 0.179, 15.942], [5.294, 7.131, 21.715], [4.974, 1.886, 19.899], [10.53, 6.918, 14.091], [8.432, 0.129, 17.951], [1.079, 3.464, 17.517], [3.59, 3.659, 18.081], [3.45, 8.927, 16.019], [6.443, 1.884, 21.292], [10.216, 8.883, 19.907], [4.862, 3.568, 16.49], [5.864, 5.45, 16.361], [7.621, 1.993, 17.575], [5.296, 0.136, 21.715], [7.689, 5.392, 19.714], [6.442, 8.883, 21.296], [4.609, 6.859, 14.522], [3.619, 7.049, 17.992], [0.64, 5.053, 13.51], [1.193, 5.384, 21.288], [2.276, 1.813, 17.653], [2.036, 9.02, 17.489], [0.791, 8.829, 15.85], [3.855, 7.134, 20.183], [6.438, 5.385, 21.296], [1.053, 0.314, 17.462], [10.352, 3.462, 14.327], [9.102, 7.135, 20.197], [3.442, 1.911, 16.009], [7.688, 8.885, 19.71], [7.42, 5.42, 17.626], [4.972, 5.386, 19.896], [10.55, 3.638, 21.717], [8.868, 3.658, 18.078], [2.491, 7.137, 21.662], [6.018, 1.696, 16.286], [10.218, 5.387, 19.902], [2.135, 5.376, 17.573], [7.7, 8.768, 17.521], [3.649, 0.149, 18.004], [3.858, 3.635, 20.18], [6.431, 7.214, 17.925], [3.399, 5.172, 16.035], [2.445, 1.886, 19.698], [8.951, 7.145, 18.007], [2.491, 3.631, 21.655], [4.946, 7.352, 16.521], [3.86, 0.134, 20.181], [9.106, 3.636, 20.195], [10.551, 0.135, 21.715], [10.221, 1.888, 19.903], [1.196, 8.881, 21.288], [0.814, 5.389, 15.934], [9.108, 0.135, 20.192], [2.491, 0.132, 21.652], [6.373, 3.61, 17.871], [10.188, 7.163, 16.15], [2.442, 5.39, 19.702], [10.549, 7.132, 21.719], [7.693, 1.89, 19.709], [7.177, 2.989, 13.865], [2.312, 8.2, 13.856], [8.559, 7.767, 13.048], [2.605, 5.556, 13.58], [8.576, 8.447, 15.702], [7.483, 0.54, 13.564], [9.669, 0.114, 14.941], [4.846, 4.016, 14.417]]}, "run_times": ["melt and quench of 2 cells with the learned potential PET-MAD, 64 runs (152 atoms): 2,214 to 6,472 s each on 4 vCPUs (AMD EPYC, Intel Xeon).", "r²SCAN relaxation, 128 runs (152 atoms): 79 to 532 s each on 16 vCPUs (AMD EPYC, Intel Xeon).", "HSE06 single point, 4 runs (152 atoms): 392 to 471 s each on 16 vCPUs (AMD EPYC)."]}